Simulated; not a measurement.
{"formula": "Mg7(HPO4)4(PO4)2", "space_group": "P-1", "property": "band gap under pressure", "method": {"name": "r²SCAN, from cells of slightly less and more volume with the shape and atoms relaxed, at 0 K", "program": "dft", "known_error": "In our tests of r²SCAN on nine mostly stiff crystals without moments, the gap's dE/d ln V was on average 1.0 eV from the measured one and its dE/dP 7 meV per GPa, though a soft crystal's error per GPa can be many times that."}, "notes": ["The remaining notes are on the crystal's structure and ground state.", "The gap in r²SCAN is typically 20 to 30% too narrow, by our tests."], "structure": {"cell": {"a": 6.425, "b": 7.84, "c": 9.431, "alpha": 104.58, "beta": 108.54, "gamma": 101.08}, "sites": [["Mg", "1a", 0, 0, 0], ["Mg", "2i", 0.0534, 0.7108, 0.5142], ["Mg", "2i", 0.2762, 0.8088, 0.2848], ["Mg", "2i", 0.3839, 0.4574, 0.1097], ["H", "2i", 0.1775, 0.875, 0.8064], ["H", "2i", 0.3657, 0.4192, 0.5621], ["P", "2i", 0.0891, 0.5815, 0.8281], ["P", "2i", 0.2276, 0.1465, 0.777], ["P", "2i", 0.4104, 0.2328, 0.372], ["O", "2i", 0.0193, 0.1762, 0.6622], ["O", "2i", 0.059, 0.5456, 0.6536], ["O", "2i", 0.1094, 0.7866, 0.9048], ["O", "2i", 0.1236, 0.5398, 0.1641], ["O", "2i", 0.2006, 0.9321, 0.7211], ["O", "2i", 0.2211, 0.1879, 0.9438], ["O", "2i", 0.2621, 0.05, 0.2408], ["O", "2i", 0.2672, 0.2976, 0.4753], ["O", "2i", 0.3073, 0.5382, 0.9144], ["O", "2i", 0.379, 0.7886, 0.5079], ["O", "2i", 0.4525, 0.2431, 0.7705], ["O", "2i", 0.4744, 0.385, 0.3078]], "relaxed_in": "r²SCAN", "starting_structure": "a measured one from the Crystallography Open Database"}, "values": {"gap_slope_with_pressure_meV_per_GPa": 57.8, "gap_slope_with_log_volume_eV": -6.07, "least_direct_gap_slope_with_log_volume_eV": -6.55, "hydrostatic_bulk_modulus_GPa": 105}, "ground_state": {"method": "r²SCAN", "program": "dft", "energy_above_hull_meV_per_atom": 0, "band_gap_eV": 6.06, "magnetic_order": "none"}, "notes_on_the_results": {"notes": ["With 2% less and more volume (steps of 0.02 in ln V), and the shape and atoms relaxed, the pressure changes by +2.20 and −2.00 GPa, which is a bulk modulus of 105 GPa. Each 1% of volume changes a by 0.30%, b by 0.28% and c by 0.34%, and the angles too.", "The r²SCAN gap changes by +122 meV when squeezed and by −121 meV when stretched, so dE/d ln V is −6.07 eV and dE/dP is 57.8 meV per GPa.", "The least direct gap changes by +131 meV when squeezed and by −131 meV when stretched, so its dE/d ln V is −6.55 eV and its dE/dP is 62.4 meV per GPa."]}, "run_times": {"this_property": ["r²SCAN relaxation in a fixed cell, 9 runs (41 atoms, 96 k-points): from 17 s (2 steps) to 75 s (6 steps) on 16 vCPUs (AMD EPYC), summing to 7.9 min.", "r²SCAN single point with band energies, 3 runs (41 atoms, 36 k-points, bands at 77 k-points): 22 to 26 s each on 16 vCPUs (AMD EPYC), summing to 72 s.", "Together these used 2.4 vCPU-hours."]}}